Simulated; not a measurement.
{"material": "amorphous Nb₀.₈Ho₀.₂O₂.₃ on GaN", "family": "amorphous insulators on GaN and silicon carbide", "design": {"channel": "GaN", "host": "Nb", "guest": "Ho", "share": 0.2, "nitrogen": 0}, "what": "one cell of amorphous Nb₀.₈Ho₀.₂O₂.₃", "formula": "Ho6Nb24O69", "method": "Quenched from the melt with the learned potential PET-MAD, which also gave the vibrations, and relaxed with its cell in r²SCAN (our DFT code). The gap with vibrations is from one snapshot, so its difference from the gap at rest is noisy. A gap is at Γ. It passes over one filled level for every 20 anions, and up to as many empty ones that are spread over fewer than ten atoms. Our DFT code is version 0.2.0, and VASP is version 6.6.1, in our patched build r10. PET-MAD gives forces in two ways, as the gradient of its energy and by a quicker direct prediction, which needn't agree with it. This cell was quenched with the gradient, and the glasses in the method's own check against measurements with the direct forces. The optical permittivity is from r²SCAN in VASP.", "check_against_measurements": {"summary": "Barriers for holes were compared with 18 photoemission values from three groups, mostly of simple oxides on GaN. A change of insulator within one group's values was 0.63 eV off, against 1.03 eV for predicting no change, but among the metal oxides alone it was hardly better than predicting no change. Barriers for electrons failed the same check (1.6 eV off, no better than no change), and oxynitrides, the interface's own dipole and the other properties are unchecked.", "properties": {"barrier for holes": {"bar": "missed, with an error in a change of 0.63 eV, where 0.5 was allowed and predicting no change gives 1.03", "least_change_taken_as_resolved": "0.65 eV"}}, "failed": {"barrier for electrons": "an error in a change of 1.63 eV, against a bar of 0.50 and 1.60 for predicting no change"}}, "known_limit": "Against 12 measured cases on GaN and SiC, ten of this method's conduction edges were within about 0.8 eV, as often high as low. MgO's was about 3 eV too low, and that of an oxide of Al and Ti 1.5 eV too high. So a change in the barrier for electrons between insulators was no better than predicting none. Where our DFT code holds a lanthanide's 4f shell in the core, it uses pslibrary's PAW files with an added f projector. That projector was set by agreement with VASP, so a repeat in VASP isn't wholly independent.", "caveats": ["The learned potential treated Ho as Y. DFT has Ho with its 4f shell in the core, so the edges leave out any 4f levels.", "By our own rule, a cell is partly crystallised if its cations' strongest Bragg peak is over half a perfect crystal's. Glassy ones have 0.15 to 0.4 of it, and some lie between.", "The hybrid's gaps of these glasses can miss those of real films by about 2 eV either way. Silica's is 9.9 eV against a measured 8.9 (Afanas'ev and Stesmans, 2000), and MgO's barriers on GaN are 2.3 eV for holes and 0.1 for electrons, against a measured 1.2 and 2.8 (Supardan and colleagues, 2019)."], "quench_ps": 14.1, "partly_crystallised": false, "density_g_cm3": 4.658, "optical_permittivity_zz": 3.886, "gap_ev": {"r2scan": 3.617, "hse06": 4.667, "dielectric_dependent_pbe0": 5.5, "dielectric_dependent_pbe0_with_vibrations": 5.045}, "cations": {"Ho": {"anions_around": 6.833, "median_bond_angstrom": 2.308}, "Nb": {"anions_around": 5.208, "median_bond_angstrom": 1.93}}, "largest_force_left_ev_angstrom": 0.048, "structure_from_learned_potential": {"lattice_angstrom": [[11.618, 0.0, 0.0], [0.0, 11.618, 0.0], [0.0, 0.0, 11.618]], "sites_fractional": [["O", 0.6507, 0.8218, 0.4429], ["Nb", 0.0893, 0.9683, 0.427], ["Nb", 0.1517, 0.4276, 0.911], ["O", 0.6405, 0.6011, 0.7649], ["O", 0.965, 0.8932, 0.3511], ["O", 0.774, 0.8789, 0.9515], ["O", 0.2563, 0.6912, 0.2161], ["Ho", 0.5903, 0.6435, 0.2258], ["O", 0.3349, 0.8081, 0.9092], ["O", 0.5195, 0.1812, 0.8238], ["Nb", 0.2329, 0.7013, 0.5504], ["O", 0.3497, 0.1238, 0.1314], ["O", 0.1431, 0.1943, 0.2292], ["O", 0.5378, 0.4, 0.8723], ["O", 0.2784, 0.3631, 0.8536], ["Nb", 0.1694, 0.251, 0.5472], ["O", 0.8946, 0.5157, 0.7289], ["O", 0.3541, 0.2531, 0.3379], ["Nb", 0.8471, 0.0757, 0.5592], ["O", 0.3941, 0.996, 0.3258], ["O", 0.5122, 0.5896, 0.3945], ["Nb", 0.3195, 0.836, 0.2689], ["O", 0.2944, 0.3508, 0.5612], ["O", 0.8834, 0.6939, 0.4315], ["Nb", 0.2172, 0.6922, 0.8817], ["O", 0.5718, 0.8058, 0.8505], ["O", 0.4113, 0.6147, 0.8288], ["O", 0.4194, 0.9483, 0.7291], ["Nb", 0.247, 0.5336, 0.1778], ["O", 0.8114, 0.7433, 0.6887], ["Nb", 0.9411, 0.8461, 0.9622], ["O", 0.6761, 0.3138, 0.0473], ["O", 0.1003, 0.7826, 0.9276], ["O", 0.1298, 0.8701, 0.5366], ["O", 0.511, 0.4525, 0.6019], ["O", 0.7368, 0.5397, 0.9449], ["O", 0.2348, 0.5791, 0.0045], ["Nb", 0.8059, 0.6208, 0.796], ["O", 0.7418, 0.155, 0.4658], ["O", 0.3913, 0.491, 0.2101], ["O", 0.6422, 0.0166, 0.2828], ["Nb", 0.6489, 0.2563, 0.8948], ["Ho", 0.4141, 0.3297, 0.722], ["O", 0.7272, 0.1109, 0.9299], ["O", 0.1046, 0.6247, 0.5138], ["Nb", 0.6668, 0.2982, 0.5048], ["Nb", 0.3543, 0.0072, 0.0157], ["O", 0.9529, 0.1928, 0.0779], ["Nb", 0.4326, 0.7969, 0.7734], ["O", 0.5411, 0.6106, 0.0458], ["O", 0.5829, 0.2361, 0.6282], ["Nb", 0.5299, 0.6022, 0.5533], ["O", 0.1975, 0.1153, 0.4469], ["O", 0.991, 0.6305, 0.2433], ["Nb", 0.9085, 0.7629, 0.2596], ["O", 0.8252, 0.9208, 0.5612], ["O", 0.7228, 0.5089, 0.2058], ["O", 0.1353, 0.5568, 0.8135], ["O", 0.8771, 0.1513, 0.6955], ["O", 0.9005, 0.6956, 0.9034], ["Nb", 0.7758, 0.7582, 0.5273], ["Nb", 0.5522, 0.9407, 0.3697], ["O", 0.9852, 0.093, 0.4845], ["Nb", 0.5468, 0.561, 0.8955], ["O", 0.1855, 0.4772, 0.3154], ["Ho", 0.9196, 0.1615, 0.898], ["O", 0.691, 0.6182, 0.5423], ["Nb", 0.4995, 0.0812, 0.6633], ["Ho", 0.0081, 0.5098, 0.394], ["O", 0.9606, 0.3537, 0.289], ["Ho", 0.9388, 0.3426, 0.6769], ["Nb", 0.6493, 0.9586, 0.8901], ["Nb", 0.7717, 0.446, 0.0732], ["O", 0.1076, 0.2187, 0.6823], ["O", 0.9562, 0.8462, 0.12], ["O", 0.9254, 0.4216, 0.0725], ["O", 0.7567, 0.7443, 0.2286], ["Nb", 0.0322, 0.2986, 0.1629], ["O", 0.9727, 0.9846, 0.8963], ["O", 0.2589, 0.0552, 0.9134], ["Nb", 0.2853, 0.1286, 0.2835], ["O", 0.1887, 0.9523, 0.2979], ["O", 0.3649, 0.1582, 0.6502], ["O", 0.3386, 0.5833, 0.5326], ["O", 0.778, 0.3063, 0.8228], ["Ho", 0.3899, 0.428, 0.4043], ["O", 0.4792, 0.7409, 0.6241], ["O", 0.2985, 0.8908, 0.1151], ["O", 0.5736, 0.3541, 0.3943], ["O", 0.5184, 0.9904, 0.9801], ["O", 0.7957, 0.3791, 0.5475], ["O", 0.0291, 0.333, 0.865], ["O", 0.3009, 0.785, 0.4245], ["O", 0.1545, 0.3983, 0.0865], ["O", 0.2547, 0.7375, 0.7145], ["O", 0.5335, 0.0246, 0.5162], ["O", 0.4841, 0.8084, 0.2665], ["O", 0.6481, 0.0032, 0.7374], ["O", 0.0504, 0.359, 0.5157]]}, "structure_after_r2scan": {"lattice_angstrom": [[11.312, 0.185, -0.294], [0.185, 11.675, -0.122], [-0.294, -0.122, 11.683]], "sites_fractional": [["O", 0.6487, 0.8055, 0.4438], ["Nb", 0.0859, 0.9684, 0.4263], ["Nb", 0.1583, 0.4283, 0.9075], ["O", 0.6314, 0.6013, 0.7559], ["O", 0.9579, 0.8872, 0.3559], ["O", 0.7687, 0.8799, 0.9669], ["O", 0.239, 0.6906, 0.2124], ["Ho", 0.5866, 0.6352, 0.2374], ["O", 0.3335, 0.8237, 0.9094], ["O", 0.5156, 0.1895, 0.8217], ["Nb", 0.2417, 0.7031, 0.5493], ["O", 0.3466, 0.1073, 0.133], ["O", 0.1428, 0.197, 0.2214], ["O", 0.5389, 0.4079, 0.8637], ["O", 0.2863, 0.3636, 0.849], ["Nb", 0.1822, 0.2475, 0.5464], ["O", 0.8942, 0.5105, 0.7324], ["O", 0.3561, 0.2522, 0.3404], ["Nb", 0.8419, 0.0776, 0.5588], ["O", 0.3883, 0.988, 0.3276], ["O", 0.5218, 0.5879, 0.408], ["Nb", 0.3089, 0.8327, 0.2649], ["O", 0.3013, 0.3572, 0.5564], ["O", 0.8879, 0.6859, 0.43], ["Nb", 0.2247, 0.6883, 0.882], ["O", 0.5723, 0.808, 0.8508], ["O", 0.4069, 0.6264, 0.8372], ["O", 0.41, 0.9577, 0.7301], ["Nb", 0.2476, 0.5337, 0.1773], ["O", 0.8234, 0.7489, 0.6924], ["Nb", 0.9407, 0.8425, 0.9666], ["O", 0.6764, 0.328, 0.0482], ["O", 0.1042, 0.7776, 0.9307], ["O", 0.1378, 0.8759, 0.5377], ["O", 0.5326, 0.4406, 0.5943], ["O", 0.7348, 0.5543, 0.9399], ["O", 0.2449, 0.5775, 0.0041], ["Nb", 0.8033, 0.6228, 0.7883], ["O", 0.7275, 0.1594, 0.4741], ["O", 0.4001, 0.5018, 0.2173], ["O", 0.644, 0.0034, 0.294], ["Nb", 0.6505, 0.2563, 0.8999], ["Ho", 0.4197, 0.3333, 0.7147], ["O", 0.731, 0.1115, 0.9332], ["O", 0.1126, 0.6261, 0.5098], ["Nb", 0.6557, 0.311, 0.5124], ["Nb", 0.3386, 0.9949, 0.0095], ["O", 0.9475, 0.2035, 0.0687], ["Nb", 0.4249, 0.8083, 0.7712], ["O", 0.5478, 0.5927, 0.0538], ["O", 0.5753, 0.228, 0.6256], ["Nb", 0.5414, 0.6008, 0.5664], ["O", 0.1957, 0.1153, 0.4399], ["O", 0.9909, 0.6241, 0.2424], ["Nb", 0.9062, 0.7588, 0.2578], ["O", 0.8227, 0.9218, 0.5587], ["O", 0.7355, 0.5131, 0.2132], ["O", 0.1389, 0.5586, 0.8108], ["O", 0.8833, 0.1554, 0.694], ["O", 0.897, 0.6952, 0.9056], ["Nb", 0.7868, 0.7574, 0.5289], ["Nb", 0.5506, 0.9297, 0.3721], ["O", 0.9779, 0.093, 0.4819], ["Nb", 0.5501, 0.5638, 0.8982], ["O", 0.1933, 0.4754, 0.3139], ["Ho", 0.9239, 0.1585, 0.8912], ["O", 0.7055, 0.6178, 0.5542], ["Nb", 0.4966, 0.0828, 0.6592], ["Ho", 0.0123, 0.5083, 0.3915], ["O", 0.9617, 0.3593, 0.2802], ["Ho", 0.9491, 0.3398, 0.672], ["Nb", 0.644, 0.9615, 0.896], ["Nb", 0.7692, 0.4609, 0.0723], ["O", 0.1174, 0.2199, 0.6773], ["O", 0.9602, 0.8378, 0.1246], ["O", 0.9262, 0.4333, 0.0647], ["O", 0.7494, 0.7435, 0.227], ["Nb", 0.0321, 0.3069, 0.1541], ["O", 0.9642, 0.9781, 0.8985], ["O", 0.2302, 0.0578, 0.9211], ["Nb", 0.2865, 0.1287, 0.282], ["O", 0.1773, 0.9476, 0.2955], ["O", 0.3538, 0.1626, 0.64], ["O", 0.3499, 0.5781, 0.5424], ["O", 0.7769, 0.303, 0.8279], ["Ho", 0.3899, 0.4326, 0.4057], ["O", 0.474, 0.7425, 0.6267], ["O", 0.2852, 0.8857, 0.1137], ["O", 0.5743, 0.3551, 0.385], ["O", 0.509, 0.9973, 0.9766], ["O", 0.7976, 0.3764, 0.5481], ["O", 0.0356, 0.332, 0.861], ["O", 0.3014, 0.7769, 0.4207], ["O", 0.1607, 0.4006, 0.0821], ["O", 0.2532, 0.7414, 0.7151], ["O", 0.5299, 0.0124, 0.5203], ["O", 0.4791, 0.8004, 0.2645], ["O", 0.6431, 0.0031, 0.7426], ["O", 0.0564, 0.3586, 0.5139]]}, "run_times": ["r²SCAN and HSE06 on the channel's crystal in our DFT code (4 atoms): 11 s on 16 vCPUs (Intel Xeon).", "melt and quench of the insulator on the channel with PET-MAD, 10 runs (276 atoms): 977 to 2,527 s each on 16 vCPUs (AMD EPYC).", "r²SCAN relaxation of the stack in our DFT code, 10 runs (366 atoms): 427 to 1,225 s each on 16 vCPUs (AMD EPYC, Intel Xeon).", "melt, quench and vibrations of the glass with PET-MAD, on its energy's gradient, 6 runs (99 atoms): 2,725 to 3,646 s each on 4 vCPUs (AMD EPYC).", "r²SCAN relaxation of the glass in our DFT code, 6 runs (99 atoms): 156 to 607 s each on 16 vCPUs (AMD EPYC, Intel Xeon).", "levels of the glass in our DFT code, once with HSE06 and twice with dielectric-dependent PBE0, 6 runs (99 atoms): 258 to 569 s each on 16 vCPUs (AMD EPYC, Intel Xeon)."]}